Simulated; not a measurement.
{"formula": "La3FeC3", "space_group": "Cmcm", "property": "Bader charges", "method": {"name": "r²SCAN, with Bader's analysis of the density", "program": "our DFT code", "known_error": "In our tests on over 100 crystals, our DFT code's and VASP's mean charges of an element differed by 0.01 e in the median, and by about 0.3 e at most, in perchlorates, where our DFT code's match a calculation with all the electrons."}, "notes": ["Sites are numbered by element in the order of the structure's list, and are given only where an element's atoms differ by 0.05 e or more.", "A Bader charge is not an oxidation state: in a salt it's usually smaller, and in an alloy it also counts how the atoms share the space.", "Our own script averages the atoms' charges, and gives any maximum of the density on a bond between two like atoms of a non-metal or metalloid to those atoms.", "Electrons between the atoms, as in an electride, count as an atom's unless the density has a maximum there.", "The remaining notes are on the crystal's structure and ground state.", "r²SCAN puts the magnetic metals Cr, Fe and Co too low in energy beside many of their compounds, so one that has been made can seem unstable, most of all where that element is among its competing phases.", "r²SCAN can give a metal moments that are too large, or that the real one lacks, and can choose the wrong order."], "values": {"mean_charges_e": {"La": 1.47, "Fe": 0.41, "C": -1.61}, "charges_of_unlike_sites_e": {"La1": 1.41, "La2": 1.5}, "mean_basin_volumes_Å3": {"La": 21.9, "Fe": 14.3, "C": 16.8}}, "structure": {"cell": {"a": 8.769, "b": 10.728, "c": 5.537}, "sites": [["La", "4c", 0, 0.1113, 0.25], ["La", "8g", 0.205, 0.3783, 0.25], ["Fe", "4c", 0, 0.7041, 0.25], ["C", "4c", 0, 0.8741, 0.25], ["C", "8g", 0.1892, 0.637, 0.25]], "relaxed_in": "r²SCAN", "starting_structure": "a guess, made by putting other elements into a known structure and scaling its cell"}, "ground_state": {"method": "r²SCAN", "program": "our DFT code", "energy_above_hull_meV_per_atom": 109, "magnetic_order": "antiferromagnetic"}, "run_times": {"this_property": ["Our DFT code, r²SCAN single point with Bader charges (28 atoms, 180 k-points, spin-polarised): 1.8 min on 16 vCPUs (AMD EPYC)."]}}